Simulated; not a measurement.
{"formula": "SnS", "space_group": "P4/m", "property": "refractive index and optical absorption", "method": {"name": "r²SCAN+rVV10 by independent particles, moved to HSE06's gap, without excitons, local fields, phonons or spin–orbit coupling", "program": "dft", "known_error": "In our tests on 54 crystals with direct gaps over 1.2 eV, it missed the refractive index measured below the gap by 3% on average, while Abbe numbers were about a quarter too high, and absorption near the edge was often only half the measured."}, "notes": ["Local fields would lower the index and the absorption most for light polarised perpendicular to its chains.", "The onsets share the error of HSE06's gap. In our tests on 150 semiconductors to which it gave 1 to 4 eV, HSE06 missed the measured gap by 0.3 eV on average, and was up to about 1 eV too narrow in ionic ones.", "Coordinates of k are in the reciprocal axes of the conventional cell."], "caution": "Some of these results are doubtful; see the notes after them.", "values": {"refractive_index_at_long_wavelengths": 2.91, "electronic_permittivity": 8.46, "refractive_index_at_589_nm": 3.49, "refractive_index_at_589_nm_by_polarisation": {"across c": 3.64, "along c": 3.18}, "birefringence_at_long_wavelengths": 0.173, "birefringence_at_589_nm": 0.461, "abbe_number": null, "onset_of_direct_absorption_at_1_per_μm_eV": 1.85, "onset_above_band_gap_eV": 0.66, "onset_of_direct_absorption_at_10_per_μm_eV": 2.39, "direct_absorption_at_589_nm_per_μm": 6.1, "efficiency_of_an_ideal_solar_cell_0.5_μm_thick_by_direct_absorption_percent": 16.2}, "measured": ["Measured on SnS (Pnma): electronic permittivity 14 (single crystal, along c, 300 K, oscillator fit to polarised far-infrared reflectivity).", "Measured on SnS (orthorhombic): refractive index 3.6 (single crystal, infrared, extrapolated to zero wavelength, excluding lattice and free-carrier parts, infrared reflection)."], "structure": {"cell": {"a": 11.169, "c": 3.761}, "sites": [["Sn", "4j", 0.0726, 0.288, 0], ["Sn", "4k", 0.306, 0.59, 0.5], ["S", "4j", 0.176, 0.5045, 0], ["S", "4k", 0.1937, 0.7977, 0.5]], "relaxed_in": "r²SCAN+rVV10", "starting_structure": "a calculated one from the Alexandria database"}, "ground_state": {"method": "r²SCAN+rVV10", "program": "dft", "energy_above_hull_meV_per_atom": 124, "magnetic_order": "none"}, "notes_on_the_results": {"notes": ["Every transition is moved up by 0.34 eV, which makes the least direct gap 1.34 eV, as in HSE06. The band gap in HSE06 is 1.19 eV, and without phonons nothing is absorbed between the two.", "The transition across r²SCAN+rVV10's least direct gap, at a point near k = (0, 0, 0.46), is forbidden or nearly so: its Kane energy 2|p|²/m is under 0.01 eV. The first transition at that point whose mean Kane energy is 1 eV or more lies 1.26 eV higher.", "Direct absorption that is under 1 per μm, but can still matter in a thick piece, begins at the least direct gap of 1.34 eV.", "Some polarisation reaches 1 per μm at 1.82 eV, and at 2.28 eV all of them do, a spread of 0.46 eV. By axis, it is first reached at 1.82 eV across c and 2.28 eV along c.", "Up to 8 eV, the mean ε₂, smoothed by 0.1 eV, has peaks of 11 at 3.4 eV, 11 at 4.6 eV and 11 at 5.6 eV.", "Light of 589 nm lies above the direct gap, so the index there is the real part of a complex one, which we haven't tested and which can change fast with the wavelength. The mean index rises by 0.3252 from 656 to 486 nm, for an Abbe number of 7.7, which doesn't count, since the crystal absorbs at or near those wavelengths.", "Sunlight (AM1.5G) offers 40.5 mA/cm² above the band gap of 1.19 eV, of which a film 500 nm thick on a mirror, with no reflection at its front, absorbs 20.0 by direct transitions. With only the radiative loss of a perfect absorber with that gap, a film's efficiency would be 16.2%.", "The remaining notes are on the crystal's structure and ground state.", "The crystal lies 124 meV per atom above another structure of this formula, a measured one (COD 8104281) in space group Pnma.", "At its size, the gap in r²SCAN+rVV10 is typically 20 to 40% too narrow, by our tests, and can be under half the real one."]}, "run_times": {"this_property": ["HSE06 single point with band energies (16 atoms, 32 k-points, bands at 1 k-point): 25 s on 16 vCPUs (Intel Xeon).", "r²SCAN+rVV10 single point with independent-particle optics (16 atoms, 80 k-points, 20-point k-mesh for the optics, 163 bands, k·p interpolation between the k-points): 2.5 min on 4 vCPUs (Intel Xeon).", "r²SCAN+rVV10 single point with independent-particle optics (16 atoms, 80 k-points, 1 k-point for the optics, 26 empty bands): 29 s on 16 vCPUs (Intel Xeon).", "Together these used 24 vCPU-minutes."]}}